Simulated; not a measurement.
{"formula": "Y4AlSe2S", "space_group": "P2/m", "property": "electric field gradients and quadrupole couplings", "method": {"name": "r²SCAN", "program": "dft", "known_error": "In our tests on 74 crystals, 83 quadrupole couplings of various elements lay typically 10% from the measured ones, and within 25% four times in five, though small ones can be far off."}, "notes": ["The gradients are for atoms at rest. Vzz is the tensor's principal value of largest size. A coupling is the size of eQVzz/h, for the isotope's tabulated quadrupole moment Q (Stone, IAEA, INDC(NDS)-0833, 2021). A site's number counts its element's sites in the structure's order."], "caution": "Some of these results are doubtful; see the notes after them.", "structure": {"cell": {"a": 7.145, "b": 3.97, "c": 7.197, "beta": 108.46}, "sites": [["Y", "2m", 0.2549, 0, 0.7643], ["Y", "2n", 0.2522, 0.5, 0.2464], ["Al", "1a", 0, 0, 0], ["Se", "1f", 0, 0.5, 0.5], ["Se", "1g", 0.5, 0, 0.5], ["S", "1e", 0.5, 0.5, 0]], "relaxed_in": "r²SCAN", "starting_structure": "a calculated one from the Alexandria database"}, "values": {"sites": {"Y1": {"Vzz_1e21_V_per_m2": -3.89, "asymmetry": 0.38}, "Y2": {"Vzz_1e21_V_per_m2": 5.04, "asymmetry": 0.16}, "Al": {"Vzz_1e21_V_per_m2": 2.75, "asymmetry": 0.03, "Vzz_axis": "along b", "isotope": "27Al", "quadrupole_coupling_size_MHz": 9.74, "highest_NQR_line_MHz": 2.92}, "Se1": {"Vzz_1e21_V_per_m2": 4.14, "asymmetry": 0.25}, "Se2": {"Vzz_1e21_V_per_m2": 3.99, "asymmetry": 0.97}, "S": {"Vzz_1e21_V_per_m2": 1.56, "asymmetry": 0.68, "isotope": "33S", "quadrupole_coupling_size_MHz": 2.62, "highest_NQR_line_MHz": 1.41}}}, "ground_state": {"method": "r²SCAN", "program": "dft", "energy_above_hull_meV_per_atom": 65, "magnetic_order": "none"}, "notes_on_the_results": {"notes": ["By Löwdin's projections, Al's p orbital along the axis of Vzz holds 0.77 electrons, and the two across it 0.95 each on average. These counts move charge from anions to cations, so they compare only between sites with like neighbours, and to about 0.03 electron. In our tests an imbalance of under 0.2 electron followed the gradient poorly.", "At Y1, Y2, Se1, Se2 and S, a coarser mesh of k-points may change the gradient by up to a quarter, or by 0.04 × 10²¹ V/m² where it is small.", "Where the asymmetry is near 1, Vzz's sign and axis say little."]}, "run_times": {"this_property": ["r²SCAN single point with electric field gradients, 2 runs (8 atoms): 16 s (960 k-points) and 35 s (2,112 k-points) on 16 vCPUs (AMD EPYC).", "r²SCAN single point (8 atoms, 432 k-points): 11 s on 16 vCPUs (AMD EPYC).", "Together these used 17 vCPU-minutes."]}}